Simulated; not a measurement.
{"formula": "Ta2FeNi9", "space_group": "P4/mmm", "property": "magnetic moments under pressure", "method": {"name": "r²SCAN, from cells of slightly less and more volume with the shape and atoms relaxed, at 0 K", "program": "dft", "known_error": "In our tests of r²SCAN on three strongly magnetic metals, the net moment's fall with pressure was within 12% of the measured one in two of them, but three times too small in YFe₂, and in 29 crystals whose d ln m/d ln V was 1 or more, another meta-GGA found no magnetic order in half, and typically differed by a factor of two in the rest."}, "notes": ["The values leave out spin–orbit coupling.", "The remaining notes are on the crystal's structure and ground state.", "r²SCAN puts the magnetic metals Cr, Fe and Co too low in energy beside many of their compounds, so one that has been made can seem unstable, most of all where that element is among its competing phases.", "r²SCAN can give a metal moments that are too large, or that the real one lacks, and can choose the wrong order."], "structure": {"cell": {"a": 3.607, "c": 10.757}, "sites": [["Ta", "2g", 0, 0, 0.3256], ["Fe", "1a", 0, 0, 0], ["Ni", "1c", 0.5, 0.5, 0], ["Ni", "2e", 0, 0.5, 0.5], ["Ni", "2h", 0.5, 0.5, 0.3328], ["Ni", "4i", 0, 0.5, 0.1617]], "relaxed_in": "r²SCAN", "starting_structure": "a calculated one from the Alexandria database"}, "values": {"log_moment_slope_with_log_volume": 0.56, "hydrostatic_bulk_modulus_GPa": 228}, "ground_state": {"method": "r²SCAN", "program": "dft", "energy_above_hull_meV_per_atom": 70, "magnetic_order": "ferromagnetic"}, "notes_on_the_results": {"notes": ["With 2% less and more volume (steps of 0.02 in ln V), and the shape and atoms relaxed, in the same magnetic order, the pressure changes by +4.77 and −4.34 GPa, which is a bulk modulus of 228 GPa. Each 1% of volume changes a by 0.32% and c by 0.36%.", "The integral of the spin density's size, which is 0.49 μB per atom, changes by −1.12% when squeezed and by +1.11% when stretched, so d ln m/d ln V is 0.56. The net moment changes by −0.030 and +0.030 μB per formula unit."]}, "run_times": {"this_property": ["r²SCAN relaxation in a fixed cell, 7 runs (12 atoms, 588 k-points, spin-polarised): from 28 s (2 steps) to 50 s (4 steps) on 16 vCPUs (Intel Xeon), summing to 4.6 min."]}}